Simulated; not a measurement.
{"formula": "YMg2Pt", "space_group": "Cmcm", "property": "electric field gradients and quadrupole couplings", "method": {"name": "r²SCAN", "program": "dft", "known_error": "These runs use's own PAW data, which differ from the ground state's."}, "notes": ["The gradients are for atoms at rest. Vzz is the tensor's principal value of largest size. A coupling is the size of eQVzz/h, for the isotope's tabulated quadrupole moment Q (Stone, IAEA, INDC(NDS)-0833, 2021).", "Spin–orbit coupling is left out, which can move the gradients at and beside Pt. In our tests it moved some heavy elements' by next to nothing, and Bi's in Bi₂Se₃ by over half.", "We haven't compared a gradient at Pt with measurement, so the known error doesn't cover it."], "caution": "Some of these results are doubtful; see the notes after them.", "values": {"sites": {"Y": {"Vzz_1e21_V_per_m2": 8.19, "asymmetry": 0.48}, "Mg": {"Vzz_1e21_V_per_m2": -1.18, "asymmetry": 0.69, "isotope": "25Mg", "quadrupole_coupling_size_MHz": 5.69, "highest_NQR_line_MHz": 1.58}, "Pt": {"Vzz_1e21_V_per_m2": -13.3, "asymmetry": 0.99}}}, "structure": {"cell": {"a": 4.189, "b": 10.077, "c": 8.26}, "sites": [["Y", "4c", 0, 0.0595, 0.25], ["Mg", "8f", 0, 0.3477, 0.0553], ["Pt", "4c", 0, 0.7645, 0.25]], "relaxed_in": "r²SCAN", "starting_structure": "a calculated one from the Alexandria database"}, "ground_state": {"method": "r²SCAN", "program": "dft", "energy_above_hull_meV_per_atom": 9, "magnetic_order": "none"}, "notes_on_the_results": {"notes": ["By Löwdin's projections in the DFT code, Pt's d orbitals hold 9.31 electrons, and dxy + dx²−y² − (dxz + dyz)/2 − dz² is −0.05, with z along the axis of Vzz. These counts move charge from anions to cations, so they compare only between sites with like neighbours, and to about 0.03 electron. A positive imbalance makes Vzz more positive, but uneven p orbitals, which aren't counted, often outweigh it.", "The gradient at Pt is what is left of large parts that cancel.", "At Y and Mg, a coarser mesh of k-points may change the gradient by up to a quarter, or by 0.04 × 10²¹ V/m² where it is small.", "Where the asymmetry is near 1, Vzz's sign and axis say little."]}, "run_times": {"this_property": ["r²SCAN single point with electric field gradients (8 atoms, 2,240 k-points): 64 s on 4 vCPUs (Intel Xeon).", "r²SCAN single point with electric field gradients on a coarser k-mesh as a check (8 atoms, 1,080 k-points): 74 s on 4 vCPUs (Intel Xeon).", "r²SCAN single point (8 atoms, 540 k-points): 23 s on 4 vCPUs (AMD EPYC).", "Together these used 11 vCPU-minutes."]}}